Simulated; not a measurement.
{"formula": "C15H14N2OSe", "space_group": "P-1", "property": "electric field gradients and quadrupole couplings", "method": {"name": "r²SCAN+rVV10", "program": "dft", "known_error": "In our tests on 74 crystals, 83 quadrupole couplings of various elements lay typically 10% from the measured ones, and within 25% four times in five, though small ones can be far off."}, "notes": ["The gradients are for atoms at rest. Vzz is the tensor's principal value of largest size. A coupling is the size of eQVzz/h, for the isotope's tabulated quadrupole moment Q (Stone, IAEA, INDC(NDS)-0833, 2021). A site's number counts its element's sites in the structure's order.", "Our tests had no ²H, and no ¹⁴N in a molecule. Where water or a CH₃, NH₃ or NH₄ group turns, a measured coupling is an average, and can be far smaller."], "caution": "Some of these results are doubtful; see the notes after them.", "values": {"sites": {"C1": {"Vzz_1e21_V_per_m2": -2.42, "asymmetry": 0.81}, "C2": {"Vzz_1e21_V_per_m2": 2.57, "asymmetry": 0.51}, "C3": {"Vzz_1e21_V_per_m2": 1.24, "asymmetry": 0.59}, "C4": {"Vzz_1e21_V_per_m2": 2.05, "asymmetry": 0.65}, "C5": {"Vzz_1e21_V_per_m2": 4.45, "asymmetry": 0.09}, "C6": {"Vzz_1e21_V_per_m2": 3.96, "asymmetry": 0.08}, "C7": {"Vzz_1e21_V_per_m2": 2.72, "asymmetry": 0.24}, "C8": {"Vzz_1e21_V_per_m2": -1.61, "asymmetry": 0.94}, "C9": {"Vzz_1e21_V_per_m2": -3.26, "asymmetry": 0.03}, "C10": {"Vzz_1e21_V_per_m2": 2.89, "asymmetry": 0.12}, "C11": {"Vzz_1e21_V_per_m2": 2.38, "asymmetry": 0.13}, "C12": {"Vzz_1e21_V_per_m2": 3.0, "asymmetry": 0.08}, "C13": {"Vzz_1e21_V_per_m2": -3.54, "asymmetry": 0.13}, "C14": {"Vzz_1e21_V_per_m2": 2.13, "asymmetry": 0.32}, "C15": {"Vzz_1e21_V_per_m2": 2.0, "asymmetry": 0.23}, "H1": {"Vzz_1e21_V_per_m2": 2.93, "asymmetry": 0.07, "isotope": "2H", "quadrupole_coupling_size_MHz": 0.202, "highest_NQR_line_MHz": 0.155}, "H2": {"Vzz_1e21_V_per_m2": 2.77, "asymmetry": 0.1, "isotope": "2H", "quadrupole_coupling_size_MHz": 0.191, "highest_NQR_line_MHz": 0.148}, "H3": {"Vzz_1e21_V_per_m2": 2.7, "asymmetry": 0.08, "isotope": "2H", "quadrupole_coupling_size_MHz": 0.186, "highest_NQR_line_MHz": 0.143}, "H4": {"Vzz_1e21_V_per_m2": 2.71, "asymmetry": 0.08, "isotope": "2H", "quadrupole_coupling_size_MHz": 0.187, "highest_NQR_line_MHz": 0.144}, "H5": {"Vzz_1e21_V_per_m2": 2.6, "asymmetry": 0.07, "isotope": "2H", "quadrupole_coupling_size_MHz": 0.18, "highest_NQR_line_MHz": 0.138}, "H6": {"Vzz_1e21_V_per_m2": 2.68, "asymmetry": 0.1, "isotope": "2H", "quadrupole_coupling_size_MHz": 0.185, "highest_NQR_line_MHz": 0.144}, "H7": {"Vzz_1e21_V_per_m2": 2.85, "asymmetry": 0.07, "isotope": "2H", "quadrupole_coupling_size_MHz": 0.197, "highest_NQR_line_MHz": 0.151}, "H8": {"Vzz_1e21_V_per_m2": 2.78, "asymmetry": 0.07, "isotope": "2H", "quadrupole_coupling_size_MHz": 0.192, "highest_NQR_line_MHz": 0.148}, "H9": {"Vzz_1e21_V_per_m2": 2.77, "asymmetry": 0.08, "isotope": "2H", "quadrupole_coupling_size_MHz": 0.191, "highest_NQR_line_MHz": 0.147}, "H10": {"Vzz_1e21_V_per_m2": 2.71, "asymmetry": 0.06, "isotope": "2H", "quadrupole_coupling_size_MHz": 0.188, "highest_NQR_line_MHz": 0.144}, "H11": {"Vzz_1e21_V_per_m2": 2.87, "asymmetry": 0.07, "isotope": "2H", "quadrupole_coupling_size_MHz": 0.198, "highest_NQR_line_MHz": 0.152}, "H12": {"Vzz_1e21_V_per_m2": 2.91, "asymmetry": 0.08, "isotope": "2H", "quadrupole_coupling_size_MHz": 0.201, "highest_NQR_line_MHz": 0.155}, "H13": {"Vzz_1e21_V_per_m2": 2.93, "asymmetry": 0.07, "isotope": "2H", "quadrupole_coupling_size_MHz": 0.202, "highest_NQR_line_MHz": 0.155}, "H14": {"Vzz_1e21_V_per_m2": 2.94, "asymmetry": 0.07, "isotope": "2H", "quadrupole_coupling_size_MHz": 0.203, "highest_NQR_line_MHz": 0.156}, "O": {"Vzz_1e21_V_per_m2": 17.2, "asymmetry": 0.72, "isotope": "17O", "quadrupole_coupling_size_MHz": 10.6, "highest_NQR_line_MHz": 2.95}, "N1": {"Vzz_1e21_V_per_m2": -5.22, "asymmetry": 0.12, "Vzz_axis": "at 88° to its shortest bond (to C)", "isotope": "14N", "quadrupole_coupling_size_MHz": 2.58, "highest_NQR_line_MHz": 2.01}, "N2": {"Vzz_1e21_V_per_m2": -4.56, "asymmetry": 0.11, "Vzz_axis": "at 89° to its shortest bond (to C)", "isotope": "14N", "quadrupole_coupling_size_MHz": 2.26, "highest_NQR_line_MHz": 1.75}, "Se": {"Vzz_1e21_V_per_m2": 56.0, "asymmetry": 0.33}}}, "structure": {"cell": {"a": 7.895, "b": 8.839, "c": 9.656, "alpha": 96.37, "beta": 105.74, "gamma": 96.64}, "sites": [["C", "2i", 0.0134, 0.2067, 0.4425], ["C", "2i", 0.0482, 0.3262, 0.5606], ["C", "2i", 0.0943, 0.0132, 0.3094], ["C", "2i", 0.1245, 0.8417, 0.6835], ["C", "2i", 0.1462, 0.4496, 0.1908], ["C", "2i", 0.1822, 0.0538, 0.8949], ["C", "2i", 0.2078, 0.3493, 0.6657], ["C", "2i", 0.2861, 0.7758, 0.7371], ["C", "2i", 0.305, 0.1357, 0.5444], ["C", "2i", 0.3378, 0.7424, 0.8802], ["C", "2i", 0.3369, 0.2514, 0.6569], ["C", "2i", 0.3886, 0.7361, 0.645], ["C", "2i", 0.4102, 0.3635, 0.164], ["C", "2i", 0.487, 0.6736, 0.9284], ["C", "2i", 0.461, 0.3331, 0.3071], ["H", "2i", 0.0535, 0.6027, 0.4359], ["H", "2i", 0.0376, 0.5, 0.126], ["H", "2i", 0.095, 0.3391, 0.2166], ["H", "2i", 0.1477, 0.1696, 0.8955], ["H", "2i", 0.1618, 0.0078, 0.9907], ["H", "2i", 0.2122, 0.5294, 0.2911], ["H", "2i", 0.2367, 0.4415, 0.7564], ["H", "2i", 0.2594, 0.7684, 0.954], ["H", "2i", 0.3208, 0.0551, 0.897], ["H", "2i", 0.3518, 0.7625, 0.5344], ["H", "2i", 0.397, 0.0578, 0.5308], ["H", "2i", 0.3849, 0.3614, 0.3816], ["H", "2i", 0.4639, 0.2674, 0.7396], ["H", "2i", 0.4737, 0.354, 0.9621], ["O", "2i", 0.2649, 0.4287, 0.105], ["N", "2i", 0.0711, 0.9596, 0.7612], ["N", "2i", 0.1461, 0.115, 0.4364], ["Se", "2i", 0.2232, 0.8727, 0.2501]], "relaxed_in": "r²SCAN+rVV10", "starting_structure": "a measured one from the Crystallography Open Database"}, "ground_state": {"method": "r²SCAN+rVV10", "program": "dft", "energy_above_hull_meV_per_atom": 208, "magnetic_order": "none"}, "notes_on_the_results": {"notes": ["By Löwdin's projections, N1's p orbital along the axis of Vzz holds 1.46 electrons, and the two across it 1.19 each on average; N2's p orbital along the axis of Vzz holds 1.45 electrons, and the two across it 1.20 each on average. These counts move charge from anions to cations, so they compare only between sites with like neighbours, and to about 0.03 electron. In our tests such counts followed large changes of a gradient, but not always those of about 10%.", "Where the asymmetry is near 1, Vzz's sign and axis say little.", "The remaining notes are on the crystal's structure and ground state.", "Its volume ends 5% smaller than in the measured structure from which it began. The calculation leaves out thermal and zero-point expansion.", "In our tests on crystals of molecules, so narrow a gap in r²SCAN+rVV10 was typically 25 to 40% narrower than HSE06's, which may itself be too narrow."]}, "run_times": {"this_property": ["r²SCAN+rVV10 single point with electric field gradients (66 atoms, 72 k-points): 64 s on 16 vCPUs (Intel Xeon).", "r²SCAN+rVV10 single point (66 atoms, 72 k-points): 32 s on 16 vCPUs (AMD EPYC).", "Together these used 26 vCPU-minutes."]}}